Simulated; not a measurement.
{"formula": "C5H10N2O2", "space_group": "P2_1/c", "property": "band gap", "method": {"name": "HSE06, without phonons or spin–orbit coupling, but for the values that name the coupling", "program": "dft", "known_error": "In our tests on crystals of molecules or rare-gas atoms, HSE06's gap was 2 to 4.6 eV narrower than our G₀W₀'s and 3.8 narrower than one measured band gap, though 0.3 above one edge of absorption."}, "notes": ["Coordinates of k are in the reciprocal axes of the conventional cell."], "values": {"band_gap_eV": 5.81, "gap_type": "direct", "valence_top_at": "Γ", "conduction_bottom_at": "Γ", "least_direct_gap_eV": 5.81, "band_gap_with_spin_orbit_eV": 5.81}, "structure": {"cell": {"a": 6.384, "b": 9.417, "c": 11.885, "beta": 114.98}, "sites": [["C", "4e", -0.0005, 0.032, 0.1934], ["C", "4e", 0.2402, 0.5014, 0.7918], ["C", "4e", 0.3333, 0.5506, 0.1277], ["C", "4e", 0.426, 0.0846, 0.2727], ["C", "4e", 0.4299, 0.0474, 0.1488], ["H", "4e", 0.0158, 0.509, 0.4], ["H", "4e", 0.044, 0.644, 0.3042], ["H", "4e", 0.0319, 0.6396, 0.0101], ["H", "4e", 0.1296, 0.0319, 0.7923], ["H", "4e", 0.2562, 0.7614, 0.0953], ["H", "4e", 0.2505, 0.0219, 0.3842], ["H", "4e", 0.2781, 0.6143, 0.7899], ["H", "4e", 0.4086, 0.257, 0.0986], ["H", "4e", 0.3938, 0.1985, 0.2746], ["H", "4e", 0.4562, 0.1328, -0.0006], ["O", "4e", 0.2707, 0.0745, 0.5995], ["O", "4e", 0.4384, 0.5789, 0.6201], ["N", "4e", 0.1952, 0.6603, 0.0754], ["N", "4e", 0.4313, 0.155, 0.0771]], "relaxed_in": "r²SCAN+rVV10", "starting_structure": "a measured one from the Crystallography Open Database"}, "ground_state": {"method": "r²SCAN+rVV10", "program": "dft", "energy_above_hull_meV_per_atom": 77, "band_gap_eV": 4.57, "magnetic_order": "none"}, "notes_on_the_results": {"notes": ["The valence bands are as high at a point near k = (0.33, 0, −0.33), to within 0.01 eV.", "Spin–orbit coupling doesn't change the gap in r²SCAN on this structure, and so is taken not to change HSE06's.", "The remaining notes are on the crystal's structure and ground state.", "Its volume ends 5% smaller than in the measured structure from which it began. The calculation leaves out thermal and zero-point expansion."]}, "run_times": {"this_property": ["HSE06 single point with band energies (76 atoms, 12 k-points, bands at 6 k-points): 56 s on 32 vCPUs (Intel Xeon).", "r²SCAN single point, 2 runs (76 atoms): 8 s (16 k-points) and 31 s (60 k-points) on 16 vCPUs (Intel Xeon).", "r²SCAN single point with band energies, 2 runs (76 atoms, 16 k-points): 19 s (bands at 15 k-points) and 36 s (bands at 68 k-points) on 16 vCPUs (Intel Xeon).", "r²SCAN+SOC single point with band energies (76 atoms, 16 k-points, with a search for the band edges over many further k-points): 44 s on 16 vCPUs (Intel Xeon).", "Together these used 67 vCPU-minutes.", "Of these, the runs added for a study of the band edges with spin–orbit coupling (methods run: r²SCAN, r²SCAN+SOC) used 37 vCPU-minutes.", "A calculation may also rest on runs that weren't added for it."]}}